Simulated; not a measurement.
{"property": "capture of carriers at a defect's level", "host": "Hf₀.₅Zr₀.₅O₂ in hafnia's polar orthorhombic form, with Hf and Zr in alternate (001) planes", "formula": "HfZrO4", "space_group": "Pc", "defect": "Ga on a site of Hf next to W on a site of Hf", "symbol": "Ga_Hf–W_Hf", "level": "(+2/+1)", "series": ["Capture at the levels of Ga_Hf–W_Hf in Hf₀.₅Zr₀.₅O₂ in hafnia's polar orthorhombic form, with Hf and Zr in alternate (001) planes", "Capture at the (+2/+1) level of Ga_Hf in Hf₀.₅Zr₀.₅O₂ in hafnia's polar orthorhombic form, with Hf and Zr in alternate (001) planes, alone and with a neighbouring defect", "Capture at the (+2/+1) level of W_Hf in Hf₀.₅Zr₀.₅O₂ in hafnia's polar orthorhombic form, with Hf and Zr in alternate (001) planes, alone and with a neighbouring defect"], "method": "Every value is calculated by DFT, and not measured, in our plane-wave PAW DFT code. Each is under its method's name: the screened hybrid HSE06; DD-r²SCAN, which is r²SCAN with a share of 1/ε∞ = 0.205 of unscreened exact exchange; the middle-range hybrid HISS; or plain r²SCAN, whose gap is too narrow. The cell has 144 sites, on r²SCAN's lattice, with one mean-value k-point and smooth cutoffs centred on 510 eV (HSE06 and HISS) and 540 eV (DD-r²SCAN and r²SCAN). Each charge's start came from a search of many sites, shapes and spins in r²SCAN and HSE06, on an earlier build. HSE06 relaxed those starts. To find two states that a downhill path joins, one charge's structure is then given the other charge and relaxed. Each method relaxed both states at those spins, and followed each along the line through the minima, with closed shells kept unpolarised. Lower electronic states were searched for at both minima's structures, and not at the other points. The points take a looser SCF tolerance than the default, which moved a test's energy by under 0.2 meV. Where the carrier leaves its orbital on the defect, the difference of the two curves is extended as a straight line. Levels have Kumagai and Oba's correction (Phys. Rev. B 89, 195205), and count from that method's own band edges. The ions beyond the cell are added, as a second vibration that a point charge displaces, to the relaxation energies, Huang–Rhys factors, light, barriers and cross-sections. Cross-sections follow Alkauskas, Yan and Van de Walle (Phys. Rev. B 90, 075202), on each method's anharmonic curves. All take HSE06's electron–phonon coupling with the bands within 26 meV of the edge, uncorrected for the cell's charge, and a point charge's Sommerfeld factor at HSE06's harmonic mean mass. That analysis is by our own code. There is no spin–orbit coupling, dispersion term, vibrational entropy or narrowing of the gap by vibrations.", "lab_check": {"result": "This kind missed most of the marks that were set before it was compared with measurements. Only its levels passed. The figures are HSE06's, mostly for Si, Ge and GaN, and no gate oxide or silicon nitride was checked.", "levels": "Passed in HSE06 and DD-r²SCAN, and missed in the other two. 55 of 57 were found, and missed by 0.13 eV on average (10% of the gap), and by up to 0.67. DD-r²SCAN's missed by 0.13, HISS's by 0.18 and r²SCAN's by 0.28. Differences within a host missed by 0.14 eV, which is 90% of their mean size, though those over 0.2 eV had the right sign in 93% of pairs. The only three in oxides (Ga₂O₃ and ZnO) were all about 0.4 eV too shallow (34 to 71% of their depth). HSE06's gaps of GaN and AlN are 8% too narrow, and the other hybrids' 5 to 16% too wide. Oxides' gaps may be further off.", "relaxation_energies": "Missed. 20 were too large by 0.17 eV on average (53% of the measured mean), as an offset and not a factor, and the other hybrids' were larger still. In GaN about 0.07 eV of that comes from how the measured ones are defined. Changes within a host were good to 28%, and those over 0.1 eV had the right sign in 96% of pairs. Ten phonon energies were 37% too low, largely as they leave out the ions beyond the cell.", "light": "Missed. All 16 energies were too low, by 0.45 eV on average (17%; DD-r²SCAN's missed by 12% and HISS's by 11%) and by up to 1.3 in ZnO, though changes over 0.2 eV within a host all had the right sign. Ten widths in GaN were within 11% on average, but their order was unreliable.", "cross_sections": "Missed badly. 30 of 44 got a value. The 16 that release under three times their relaxation energy were off by a median factor of 10, and by up to 10⁵. The other 14 were off by a median factor of about 6,000, and by up to 10¹⁰ or more, nearly all too low, as were all 7 at attractive centres.", "barriers": "Missed. The cross-sections' own had a value for only 11, which missed by 0.02 eV on average, or as much as their size. Of the 16 classical barriers on the curves, 8 were under 0.1 eV, and the rest were 0.12 to 2.3 eV. So a high barrier or a small cross-section here doesn't show that the real capture is slow."}, "known_error": "A random sample, of 69 levels of 25 defects, was repeated in HSE06 in a cell about twice as large, at one k-point. In gaps over 2 eV the levels moved by 0.3% of the gap on average, the relaxation energies by 1.5% of their mean and the barriers by 5% of theirs. In narrower gaps those were 1.3%, 7% and 27%, the last mostly in a few cases. Cross-sections typically moved under twofold, but at worst by over 10⁵ (in Ge). By the later, fuller set of those repeats, about one in nine distances between the minima, and one in seven Huang–Rhys factors, moved by 10% or more. Searching 26 crossings in all coordinates changed their barriers by about 20% of their mean, and lowered 5 by over 0.1 eV. In a small cell, VASP's HSE06 repeated 172 sums of the two relaxation energies to 0.3% of their mean in the wider gaps, and to 0.5% in the narrower. In one more it ended in another electronic state, and was 55% higher. A barrier that rests on an extended curve is rough. Searching 61 defects again, with three times the random moves, found a lower state at 7 of their 183 stable charges (4%).", "definitions": "Q is the mass-weighted distance along the straight line from the higher charge's minimum (x = 0) to the lower's (x = 1). A charge's relaxation energy is its energy at the other's structure above its own minimum. Its phonon energy is from the cell's curvature along Q about that minimum, and its Huang–Rhys factor counts the phonons in its relaxation. A barrier on the curves is the least classical energy at which the two states meet, with the carrier at its band's edge. Tunnelling or a crossing off the line can make a real activation energy far lower, and a repulsive centre's field adds to it. Marcus's is (released − λ)²/4λ, for the mean relaxation energy λ, where the two are within twofold. A capture is inverted if it releases more than the final charge's relaxation energy. Light's energies are vertical ones, between the level and that band's edge. They're given where they lie in the gap and both charges keep the carrier on the defect, and don't show that it glows. A width is at half height, for a Gaussian. It takes one vibration along the line for all those in the cell, and so is narrower than they would give wherever soft and stiff ones both take part. A cross-section is for direct capture by many phonons alone, into one final structure, and is the coefficient over √(3kT/m), with the density-of-states mass. It leaves out capture through excited or hydrogen-like states, other vibrations, Auger capture and light, so a real one can be far larger. The carrier is taken to be in its band, though many oxides trap holes by themselves. A host's atom between the sites, with an empty site beside it, has sometimes just swung aside by about 1 Å, with its bonds whole. A small v is a vacancy.", "notes_with_values_in_HSE06_unless_they_name_another_method": ["In this host HSE06 traps a hole with no defect, about 0.35 eV from its band's edge. So a defect binds one only by as much as its level is deeper than that.", "Some of these results are doubtful; see the notes after them."], "band_gap_eV": {"HSE06": 5.62, "DD-r²SCAN": 6.33, "HISS": 6.49, "r²SCAN": 4.47}, "level_above_valence_band_eV": {"HSE06": 0.57, "DD-r²SCAN": 0.99, "HISS": 1.1, "r²SCAN": -0.01}, "distance_between_the_minima_u½Å": {"HSE06": 3.18, "DD-r²SCAN": 3.32, "HISS": 3.48, "r²SCAN": 2.55}, "longest_move_of_an_atom_Å": {"HSE06": 0.21, "DD-r²SCAN": 0.22, "HISS": 0.25, "r²SCAN": 0.17}, "part_of_each_relaxation_energy_from_ions_beyond_the_cell_eV": 0.29, "states": [{"charge": 2, "net_spin_μB": 1, "structure_in_HSE06": "One Ga lies 0.30 Å from a 7-fold site of Hf, with 6 O at 1.97 to 2.05 Å. One W lies on a 7-fold site of Hf, with 7 O at 1.82 to 2.26 Å. Those two atoms are 3.65 Å apart.", "relaxation_is_a_rough_one_from_an_extended_curve_in": "HSE06, DD-r²SCAN and r²SCAN", "relaxation_energy_eV": {"HSE06": 1.14, "DD-r²SCAN": 1.3, "HISS": 1.47, "r²SCAN": 0.78}, "phonon_energy_meV": {"HSE06": 28, "DD-r²SCAN": 29, "HISS": 29, "r²SCAN": 26}, "Huang_Rhys_factor": {"HSE06": 34.0, "DD-r²SCAN": 39.0, "HISS": 44.0, "r²SCAN": 22.0}}, {"charge": 1, "net_spin_μB": 0, "structure_in_HSE06": "One Ga lies on a 7-fold site of Hf, with 6 O at 1.94 to 2.25 Å. One W lies on a 7-fold site of Hf, with 7 O at 1.82 to 2.24 Å. Those two atoms are 3.70 Å apart.", "relaxation_energy_eV": {"HSE06": 1.41, "DD-r²SCAN": 1.47, "HISS": 1.56, "r²SCAN": 1.13}, "phonon_energy_meV": {"HSE06": 32, "DD-r²SCAN": 32, "HISS": 32, "r²SCAN": 34}, "Huang_Rhys_factor": {"HSE06": 38.0, "DD-r²SCAN": 41.0, "HISS": 44.0, "r²SCAN": 28.0}}], "electron_capture": {"reaction": "Ga_Hf–W_Hf(+2) + e⁻ → Ga_Hf–W_Hf(+1)", "centre": "attractive", "energy_released_eV": {"HSE06": 5.05, "DD-r²SCAN": 5.34, "HISS": 5.39, "r²SCAN": 4.48}, "barrier_on_the_curves_eV": {"HSE06": "over 2.5", "DD-r²SCAN": "over 2.5", "HISS": "over 2.5"}, "Marcus's_barrier_eV": {"HSE06": "over 2.5", "DD-r²SCAN": "over 2.5", "HISS": 2.48, "r²SCAN": "over 2.5"}, "emitted_light_eV": {"HSE06": 3.65, "DD-r²SCAN": 3.87, "HISS": 3.83, "r²SCAN": 3.35}, "its_width_at_0_K_eV": {"HSE06": 0.56, "DD-r²SCAN": 0.56, "HISS": 0.57, "r²SCAN": 0.56}, "doubts_on_the_cross_section": "In HSE06 the capture releases over three times its relaxation energy, where one vibration gives far too little, and other routes usually take over. An attractive centre often captures much faster through its hydrogen-like states.", "direct_multiphonon_cross_section_at_300_K_cm²": {"HSE06": "under 1e-24", "DD-r²SCAN": "under 1e-24", "HISS": "under 1e-24", "r²SCAN": "under 1e-24"}, "in_HSE06": {"coupling_eV_per_u½Å": 0.0074, "coupling_taken_at": "Ga_Hf–W_Hf(+2)", "Sommerfeld_factor_at_300_K": 18.0}}, "hole_capture": {"reaction": "Ga_Hf–W_Hf(+1) + h⁺ → Ga_Hf–W_Hf(+2)", "centre": "repulsive", "energy_released_eV": {"HSE06": 0.57, "DD-r²SCAN": 0.99, "HISS": 1.1, "r²SCAN": -0.01}, "barrier_rests_on_an_extended_curve_in": "HSE06, DD-r²SCAN, HISS and r²SCAN", "barrier_on_the_curves_eV": {"HSE06": 0.09, "DD-r²SCAN": 0.02, "HISS": 0.03}, "Marcus's_barrier_eV": {"HSE06": 0.1, "DD-r²SCAN": 0.03, "HISS": 0.03, "r²SCAN": 0.24}, "absorbed_light_that_frees_the_carrier_eV": {"HSE06": 1.97, "DD-r²SCAN": 2.46, "HISS": 2.66, "r²SCAN": 1.12}, "direct_multiphonon_cross_section_at_300_K_cm²": {"HSE06": 2.6e-17, "DD-r²SCAN": 3.2e-16, "HISS": 2.3e-16, "r²SCAN": 8.2e-20}, "its_range_among_the_hybrids_in_decades": 1.1, "in_HSE06": {"coupling_eV_per_u½Å": 0.036, "coupling_taken_at": "Ga_Hf–W_Hf(+2)", "Sommerfeld_factor_at_300_K": 0.016, "coefficient_at_300_K_cm³_per_s": 1.9e-10, "cross_section_cm²": {"150 K": 2.7e-18, "450 K": 8e-17}, "its_activation_energy_near_300_K_eV": 0.08}}, "agreement_between_methods": {"the_level_lies": {"in the gap's lower half": "HSE06, DD-r²SCAN and HISS", "outside the gap": "r²SCAN"}, "the_lower_barrier_on_the_curves_is": {"the hole's": "HSE06, DD-r²SCAN, HISS and r²SCAN"}, "the_electron's_capture_is": {"inverted": "HSE06, DD-r²SCAN, HISS and r²SCAN"}, "the_hole's_capture_is": {"not inverted": "HSE06, DD-r²SCAN, HISS and r²SCAN"}, "range_of_λ_among_the_hybrids_as_percent_of_its_mean": 17}, "atoms_in_HSE06": {"orbital_that_takes_the_carrier": "By Löwdin's projections at x = 0.5 and one k-point, which can make like atoms differ, it has 62% on O8 (mostly p), 12% on O9 (mostly p) and 9% on O13 (mostly p), and 4% on the half of the atoms that is furthest from the defect.", "bonds_and_near_distances_that_change_most_Å_from_+2_to_+1": ["O8–Hf2 2.388 → 2.168", "O11–Ga1 2.046 → 2.254", "Zr1–O8 2.332 → 2.127", "O14–Zr1 2.224 → 2.361", "O13–Hf1 2.227 → 2.132", "Hf2–O16 2.056 → 2.136"], "columns": "atom | place at x = 0, in Å from the defect's middle | move to x = 1, in Å | moments at x = 0 and 1, in μB | Bader charges likewise", "nearest_atoms": ["Ga1 | 1.41 1.15 0.11 | -0.08 0.17 -0.09 | 0.01 0.00 | 2.05 2.04", "W1 | -1.41 -1.15 -0.11 | -0.02 0.00 0.00 | 0.00 0.00 | 3.25 3.24", "O1 | -2.26 -2.63 -0.74 | 0.00 -0.01 0.00 | 0.00 0.00 | -1.19 -1.19", "O2 | -0.65 -0.08 -1.43 | -0.02 -0.01 -0.01 | 0.00 0.00 | -1.20 -1.20", "O3 | -2.62 -0.21 1.07 | -0.02 -0.01 0.01 | 0.00 0.00 | -1.28 -1.29", "O5 | -0.94 -2.11 1.57 | 0.00 0.01 0.00 | 0.00 0.00 | -1.29 -1.29", "O6 | -0.08 0.15 0.99 | -0.02 0.03 -0.01 | 0.00 0.00 | -1.32 -1.32", "O7 | 2.13 -0.10 -1.29 | -0.04 0.06 0.00 | 0.00 0.00 | -1.37 -1.36", "O8 | 0.35 2.59 -0.82 | -0.06 0.13 -0.01 | 0.75 0.00 | -0.86 -1.36", "O9 | 2.83 2.26 -0.80 | 0.09 -0.01 -0.02 | 0.10 0.00 | -1.31 -1.36", "O10 | 0.25 -2.15 -0.71 | 0.00 0.01 0.00 | 0.00 0.00 | -1.30 -1.31", "O11 | 2.52 -0.17 1.22 | 0.00 -0.01 0.00 | 0.00 0.00 | -1.37 -1.36", "O12 | -3.06 -0.19 -1.32 | -0.02 -0.02 0.02 | 0.00 0.00 | -1.33 -1.33", "O13 | -2.23 2.19 -0.84 | -0.13 -0.01 0.00 | 0.08 0.00 | -1.34 -1.37", "Hf1 | -4.07 1.19 -0.09 | -0.03 0.01 0.00 | 0.00 0.00 | 2.78 2.78", "Zr1 | 0.91 3.87 -2.69 | -0.03 -0.07 0.12 | 0.00 0.00 | 2.75 2.75", "Hf2 | -1.49 3.91 -0.03 | 0.07 -0.08 -0.05 | 0.00 0.00 | 2.78 2.79", "O14 | 2.46 4.89 -3.90 | 0.02 0.01 0.01 | 0.00 0.00 | -1.38 -1.38", "O15 | 5.53 2.84 -0.84 | 0.04 0.02 0.01 | 0.01 0.00 | -1.38 -1.38", "O16 | -2.82 4.87 1.20 | 0.01 -0.02 -0.02 | 0.00 0.00 | -1.38 -1.39"]}, "curves_in_HSE06": {"columns": "x | Q in u½Å | the cell's energy in eV above its own minimum, of Ga_Hf–W_Hf(+2) | of Ga_Hf–W_Hf(+1). Brackets mark a point that the curve leaves out, as one charge's electrons are changing their state there or before it, and a dash one that wasn't obtained.", "points": ["-1.57 | -4.99 | 2.624 | 6.756", "-1.17 | -3.73 | 1.414 | 4.899", "-0.78 | -2.48 | 0.609 | 3.349", "-0.39 | -1.23 | 0.147 | 2.086", "0.00 | 0.00 | 0.000 | 1.121", "0.25 | 0.80 | 0.059 | 0.646", "0.50 | 1.59 | 0.230 | 0.295", "0.75 | 2.39 | 0.491 | 0.076", "1.00 | 3.18 | (0.758) | 0.000", "1.34 | 4.27 | (0.950) | 0.154", "1.67 | 5.31 | – | 0.619", "1.99 | 6.33 | – | 1.421", "2.31 | 7.34 | – | 2.625"]}, "host_crystal": {"primitive_cell_Å": ["0.0000 5.0511 0.0000", "-0.0077 0.0000 5.0781", "5.2654 0.0000 -0.0080"], "supercell_matrix": [[-2, 1, -1], [1, -2, -1], [-1, -2, 1]], "nearest_image_Å": 12.5, "means_over_directions_in_r²SCAN": {"optical_permittivity": 4.88, "static_permittivity": 23.6, "mean_longitudinal_optical_phonon_meV": 83}, "masses_of_one_band_and_valley_in_HSE06": {"electron": {"density_of_states": 1.8, "harmonic_mean": 1.8}, "hole": {"density_of_states": 2.5, "harmonic_mean": 1.7}}}, "notes_on_the_results": {"notes_with_values_in_HSE06_unless_they_name_another_method": ["The search for starts, in HSE06 or r²SCAN, met a state well under its own lowest Ga_Hf–W_Hf(+2), at this charge or another, in which the host had rearranged further or another defect had formed. That state wasn't taken as a start.", "In HISS the carrier changes its orbital on the defect between the minima. The curves keep to one orbital, so barriers beyond that change are less sure.", "In r²SCAN the level lies outside the gap, so one of the two charges would give up its carrier to a band.", "With no defect, this host traps two holes in HSE06 as an O–O bond, and this level is little deeper than that, if at all. "]}, "run_times": ["HSE06 relaxation and search for lower electronic states in our DFT code, 3 runs (144 atoms): 30 to 38 s each on one H100.", "HSE06 in our DFT code: both charges' relaxations, the points of both curves, and the searches for lower electronic states (144 atoms): 215 s on one H100.", "HSE06 relaxation of the perfect supercell, and band edges in the primitive cell, in our DFT code (144 atoms): 24 s on one H200.", "HSE06 electron–phonon couplings with the band edges in our DFT code (144 atoms): 165 s on one H100.", "DD-r²SCAN in our DFT code: both charges' relaxations, the points of both curves, and the searches for lower electronic states (144 atoms): 348 s on one H100.", "DD-r²SCAN relaxation of the perfect supercell, and band edges in the primitive cell, in our DFT code (144 atoms): 24 s on one H200.", "HISS in our DFT code: both charges' relaxations, the points of both curves, and the searches for lower electronic states (144 atoms): 397 s on one H100.", "HISS relaxation of the perfect supercell, and band edges in the primitive cell, in our DFT code (144 atoms): 34 s on one H200.", "r²SCAN in our DFT code: both charges' relaxations, the points of both curves, and the searches for lower electronic states (144 atoms): 1,124 s on 32 vCPUs (AMD EPYC 9755).", "r²SCAN relaxation of the perfect supercell, and band edges in the primitive cell, in our DFT code (144 atoms): 17 s on 32 vCPUs (AMD EPYC)."]}